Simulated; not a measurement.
{"formula": "HfV2", "space_group": "P6_3/mmc", "property": "relaxed structure and formation energy", "method": {"name": "r²SCAN", "program": "dft", "known_error": "On magnetic metals in our tests, it missed measured formation enthalpies by 0.08 eV per atom and volumes by 2% on average. Its competing phases and elements may have used any of our builds. Put on one zero, their energies agreed within 0.13 meV per atom in nine of ten, but about one magnetic run in fifty ended in another state."}, "notes": ["A learned potential took the relaxation's first steps, and DFT finished it. No distortion of lower symmetry was looked for, except any that an order of spins or orbitals brings, so the crystal may be unstable against one.", "The values with spin–orbit coupling rest on a further run, with no atom moved and the spins started along c. All the others leave it out.", "The hull is built from a list of measured and predicted phases of these elements, in the same method. Most of those were relaxed by a learned potential and then loosely by DFT, which in a few left the potential's cell as it was.", "In our tests the cohesive energies of 22 transition metals missed by 0.4 eV per atom on average, and a compound carries its elements' errors in proportion.", "The states at the Fermi level are averaged over about 0.1 eV.", "A label such as V1 counts that element's sites, in the structure's order.", "The formation energy is relative to hcp Hf and bcc V.", "r²SCAN can give a metal moments that are too large, or that the real one lacks, and can choose the wrong order.", "r²SCAN's large moments on V made several metals' volumes over 5% too large in our tests."], "caution": "Some of these results are doubtful; see the notes after them.", "structure": {"cell": {"a": 5.301, "c": 8.222}, "sites": [["Hf", "4f", "1/3", "2/3", 0.0626], ["V", "2a", 0, 0, 0], ["V", "6h", 0.8287, 0.6574, 0.25]], "relaxed_in": "r²SCAN", "before_relaxation": {"source": "a calculated one from the Open Quantum Materials Database", "space_group": "P6_3/mmc", "cell": {"a": 5.182, "c": 8.281}, "sites": [["Hf", "4f", "1/3", "2/3", 0.0637], ["V", "2a", 0, 0, 0], ["V", "6h", 0.8291, 0.6582, 0.25]]}}, "values": {"formation_energy_eV_per_atom": 0.021, "energy_above_hull_meV_per_atom": 21, "cohesive_energy_eV_per_atom": 5.21, "band_gap_eV": 0.0, "states_at_fermi_level_per_eV_per_atom": 1.43, "unenhanced_sommerfeld_coefficient_mJ_per_K2_per_mol_of_atoms": 3.37, "density_g_per_cm3": 9.31, "volume_Å3_per_atom": 16.67, "magnetic_order": "antiferromagnetic", "kind_of_order_is_decided_in_this_method": false, "net_moment_μB_per_formula_unit": 0.0, "formation_energy_with_spin_orbit_eV_per_atom": 0.015, "band_gap_with_spin_orbit_eV": 0.0, "states_at_fermi_level_with_spin_orbit_per_eV_per_atom": 1.43, "dimensions_of_bonding": 3, "is_polar": false, "nearest_neighbours_Å": {"V–V": 2.58, "Hf–V": 2.97}, "neighbours": {"Hf": "12 V (3 at 2.97, 6 at 3.07 and 3 at 3.10 Å) and 4 Hf (1 at 3.08 and 3 at 3.23 Å)", "V1": "6 V at 2.59 Å and 6 Hf at 3.10 Å [icosahedron]", "V2": "6 V (2 at 2.58, 2 at 2.59 and 2 at 2.72 Å) and 6 Hf (2 at 2.97 and 4 at 3.07 Å) [icosahedron]"}, "lowest_mixture_of_other_formulas": [{"formula": "V", "share_of_atoms": 0.667}, {"formula": "Hf", "share_of_atoms": 0.333}], "energy_above_that_mixture_meV_per_atom": 21}, "measured": ["Measured on HfV2 (Laves phase, Fd-3m): Sommerfeld coefficient 21.7 mJ/(K²·mol of atoms).", "Measured on HfV2 (C15 Laves (MgCu2 type), Fd-3m): band gap 0 eV (a metal, no gap).", "Measured on HfV2 (Laves C15, Fd-3m): density 9.3 g/cm³.", "Measured on HfV2 (Fd-3m): volume 16.80 Å³/atom (diffraction).", "Measured on HfV2 (Fd-3m): volume 16.87 Å³/atom (diffraction)."], "notes_on_the_results": {"notes": ["Another structure of this formula, a measured one (COD 1538991) in space group Fd-3m, lies 20 meV per atom above the crystal.", "The relaxed crystal is itself among the listed phases, one built by analogy with a form of ZrV₂.", "The magnetic order is undecided, since the lowest states are too close to rank with confidence.", "In its magnetic order, a distortion strains the crystal by up to 0.8% and shifts atoms by up to 0.04 Å, which is averaged out in the structure that is given."]}, "run_times": {"relaxation_and_ground_state": ["The learned potential PET-OMat, first guess at the structure, which DFT may not use (12 atoms): 7 s on 4 vCPUs (Intel Xeon).", "r²SCAN single point, 12 runs (12 atoms): from 13 s (245 k-points, light settings) to 64 s (245 k-points, spin-polarised, light settings) on 4 vCPUs, summing to 6.1 min.", "r²SCAN single point, 28 runs (spin-polarised): from 19 s (12 atoms, 245 k-points, light settings) to 2.5 min (24 atoms, 120 k-points, light settings) on 16 vCPUs, summing to 23 min.", "r²SCAN relaxation, 7 runs (spin-polarised): from 38 s (12 atoms, 245 k-points, 7 steps) to 1.7 min (24 atoms, 90 k-points, 9 steps) on 16 vCPUs, summing to 6.7 min.", "r²SCAN single point, 3 runs (12 atoms, 245 k-points, spin-polarised, light settings): 46 s to 3.4 min each on 16 vCPUs (AMD EPYC), summing to 6.1 min.", "r²SCAN single point (24 atoms, 120 k-points, spin-polarised, light settings): 2.0 min on 32 vCPUs (AMD EPYC).", "r²SCAN single point (12 atoms, 75 k-points, spin-polarised): 69 s on 4 vCPUs (AMD EPYC).", "r²SCAN single point with band energies (24 atoms, 300 k-points, bands at 135 k-points, spin-polarised): 2.5 min on 16 vCPUs (AMD EPYC).", "r²SCAN single point with density of states (24 atoms, 54 k-points, 432-point k-mesh for the density of states, spin-polarised): 49 s on 16 vCPUs (AMD EPYC).", "r²SCAN+SOC single point with density of states (24 atoms, 54 k-points, 432-point k-mesh for the density of states): 3.1 min on 16 vCPUs (AMD EPYC).", "Together these used 13 vCPU-hours."]}}